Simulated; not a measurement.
{"formula": "YAuOSe", "space_group": "P2_1", "property": "Mössbauer parameters", "of": {"nucleus": "197Au"}, "method": {"name": "r²SCAN", "program": "dft", "known_error": "Those of linear gold(I) were 11 to 38% too small, and those of square-planar gold(III) up to 1.9 mm/s off, most of all where the measured one is near zero."}, "notes": ["Spin–orbit coupling is left out, which can move the gradients at and beside Au. In our tests it moved some heavy elements' by next to nothing, and Bi's in Bi₂Se₃ by over half.", "The line was fitted to shifts from −1.47 to +2.45 mm/s, so one outside that range may be further off.", "The remaining notes are on the crystal's structure and ground state.", "In our tests on compounds of Rh, Ir, Pd, Pt or Au with oxygen or a halogen, the gap in r²SCAN was typically 30 to 50% narrower than HSE06's, which may itself be too wide.", "With spin–orbit coupling a gap in r²SCAN is usually too narrow, so it needn't be nearer the real one than the gap without."], "structure": {"cell": {"a": 5.708, "b": 5.704, "c": 11.06, "beta": 95.07}, "sites": [["Y", "2a", 0.0143, -0.0029, 0.0936], ["Y", "2a", 0.4845, 0, 0.9063], ["Au", "2a", 0.007, 0.0523, 0.7247], ["Au", "2a", 0.3221, 0.308, 0.5083], ["O", "2a", 0.2498, 0.2464, 0.004], ["O", "2a", 0.2503, 0.747, 0.9993], ["Se", "2a", 0.2959, 0.2563, 0.2912], ["Se", "2a", 0.3122, 0.351, 0.7252]], "relaxed_in": "r²SCAN", "starting_structure": "a calculated one from the Open Quantum Materials Database"}, "values": {"sites": {"Au1": {"isomer_shift_mm_per_s": null, "quadrupole_splitting_mm_per_s": -5.84, "Vzz_1e21_V_per_m2": -55.1, "asymmetry": 0.01, "Vzz_axis": "towards a neighbouring Se"}, "Au2": {"isomer_shift_mm_per_s": null, "quadrupole_splitting_mm_per_s": -4.44, "Vzz_1e21_V_per_m2": -41.8, "asymmetry": 0.02, "Vzz_axis": "towards a neighbouring Se"}}}, "ground_state": {"method": "r²SCAN", "program": "dft", "energy_above_hull_meV_per_atom": 86, "magnetic_order": "none"}, "notes_on_the_results": {"notes": ["The parameters are for atoms at rest. Velocities are for the γ ray of 77.3 keV. The splitting has the sign of eQVzz, for the ground level's tabulated quadrupole moment Q of +547 mb (Stone, IAEA, INDC(NDS)-0833, 2021). A site's number counts its element's sites in the structure's order.", "At Au1 the isomer shift comes out as +3.61 mm/s.", "At Au2 the isomer shift comes out as +1.39 mm/s.", "By Löwdin's projections in the DFT code, Au1's d orbitals hold 9.66 electrons, and dxy + dx²−y² − (dxz + dyz)/2 − dz² is +0.21, with z along the axis of Vzz; Au2's d orbitals hold 9.74 electrons, and dxy + dx²−y² − (dxz + dyz)/2 − dz² is +0.21, with z along the axis of Vzz. These counts move charge from anions to cations, so they compare only between sites with like neighbours, and to about 0.03 electron. A positive imbalance makes Vzz more positive, but uneven p orbitals, which aren't counted, often outweigh it.", "The isomer shift is against a source in Pt, from the density at the nucleus by a straight line that is fitted to the measured shifts of 12 sites. It misses those by nearly a fifth of their range, so the shift isn't given as a value."]}, "run_times": {"this_property": ["r²SCAN single point with electric field gradients (16 atoms, 120 k-points): 33 s on 4 vCPUs (Intel Xeon).", "r²SCAN single point (16 atoms, 120 k-points): 30 s on 16 vCPUs (Intel Xeon).", "Together these used 10 vCPU-minutes."]}}